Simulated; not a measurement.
{"formula": "YMnRuP2", "space_group": "I-4m2", "property": "plasma frequency and Fermi velocity", "method": {"name": "r²SCAN", "program": "The DFT code and BoltzTraP2 26.3.1", "known_error": "In our tests on 28 metals, its plasma frequencies missed the measured ones by 13% in the median and were mostly too high, most of all in the magnets Fe and FeSn, at 1.7 and 2.6 times the measured."}, "notes": ["BoltzTraP2 interpolated the bands from 1014 irreducible k-points. The sums over the Fermi surface are at 300 K, without spin–orbit coupling, averaged over magnetic domains. The plasma frequency is Drude's, unscreened. All electrons are taken to have one mean free path λ, which isn't calculated. Correlations that make electrons heavier are left out.", "These are the figures of the magnetic order that is given, and can change much with that order.", "The remaining notes are on the crystal's structure and ground state.", "r²SCAN can give a metal moments that are too large, or that the real one lacks, and can choose the wrong order."], "caution": "The crystal's structure or ground state is in some doubt; see the notes after the results.", "values": {"plasma_frequency_eV": 2.09, "rms_fermi_velocity_1e5_m_per_s": 2.09, "resistivity_times_mean_free_path_1e-16_ohm_m2": 29.6, "lowest_plasma_frequency_eV": 1.8, "highest_plasma_frequency_eV": 2.57, "resistivity_times_mean_free_path_along_best_axis_1e-16_ohm_m2": 20.3, "resistivity_times_mean_free_path_along_worst_axis_1e-16_ohm_m2": 38.4}, "structure": {"cell": {"a": 3.915, "c": 10.042}, "sites": [["Y", "2a", 0, 0, 0], ["Mn", "2c", 0, 0.5, 0.25], ["Ru", "2d", 0, 0.5, 0.75], ["P", "4e", 0, 0, 0.3838]], "relaxed_in": "r²SCAN", "starting_structure": "a calculated one from the Alexandria database"}, "ground_state": {"method": "r²SCAN", "program": "dft", "energy_above_hull_meV_per_atom": 146, "magnetic_order": "antiferromagnetic"}, "notes_on_the_results": {"notes": ["The plasma frequency is 1.80 eV in the ab plane and 2.57 along c, with a root mean square of 2.09. On their own k-mesh, these sums have 0.59 states per eV and atom at the Fermi level.", "The resistivity times λ is 38.4 × 10⁻¹⁶ Ω m² in the ab plane and 20.3 along c, with a harmonic mean of 29.6.", "The remaining notes are on the crystal's structure and ground state.", "In its magnetic order, a distortion strains the crystal by up to 0.3% and shifts atoms by up to 0.04 Å, which is averaged out in the structure that is given."]}, "run_times": {"this_property": ["r²SCAN single point with band energies, 6 runs (10 atoms, 750 k-points, spin-polarised): from 31 s (bands at 134 k-points) to 49 s (bands at 320 k-points) on 16 vCPUs (AMD EPYC), summing to 4.2 min.", "BoltzTraP2, band interpolation and Boltzmann transport, 3 runs (10 atoms, 10 bands): from 4 s (134 irreducible k-points) to 7 s (1,014 irreducible k-points) on 4 vCPUs (AMD EPYC), summing to 15 s.", "Together these used 68 vCPU-minutes."]}}